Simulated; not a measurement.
{"formula": "Ni2Pt3", "space_group": "R-3m", "property": "altermagnetism and spin splitting", "method": {"name": "r²SCAN", "program": "dft", "known_error": "Its classing of a given order agreed with a second analysis for all 137 antiferromagnets in our tests, so it is as sure as the calculated order and structure."}, "notes": ["The values leave out spin–orbit coupling.", "The remaining notes are on the crystal's structure and ground state.", "r²SCAN can give a metal moments that are too large, or that the real one lacks, and can choose the wrong order."], "values": {"is_altermagnet": false, "largest_spin_moment_within_a_sphere_μB": 1.11}, "structure": {"cell": {"a": 2.723, "c": 32.347}, "sites": [["Ni", "6c", 0, 0, 0.3987], ["Pt", "3a", 0, 0, 0], ["Pt", "6c", 0, 0, 0.2044]], "relaxed_in": "r²SCAN", "starting_structure": "a calculated one from the Alexandria database"}, "ground_state": {"method": "r²SCAN", "program": "dft", "energy_above_hull_meV_per_atom": 0, "magnetic_order": "antiferromagnetic"}, "notes_on_the_results": {"notes": ["In the calculated order, spins are parallel out to 5.93 Å, and opposed in all of the Ni–Ni pairs at 6.55 Å and in none at 7.07 Å. The real crystal's pattern can be another.", "It isn't an altermagnet, since a translation takes one spin's atoms to the other's, which makes the two spins' bands the same at every k-point. None of the orders that were searched is one."]}}